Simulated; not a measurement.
{"formula": "Ni(HSeO3)2·4H2O", "space_group": "C2/c", "property": "altermagnetism and spin splitting", "method": {"name": "r²SCAN+U+rVV10 (U = 2.4 eV on Ni)", "program": "dft", "known_error": "Its classing of a given order agreed with a second analysis for all 137 antiferromagnets in our tests, so it is as sure as the calculated order and structure."}, "notes": ["These values belong to the calculated collinear order, which may well not be the real one, and another order would have others.", "The remaining notes are on the crystal's structure and ground state.", "In our tests on oxides of divalent Mn or Ni, the gap in r²SCAN with a U was mostly too narrow, by up to 1.8 eV.", "r²SCAN+U+rVV10 can choose the wrong magnetic order, or give one to a crystal that really has none."], "structure": {"cell": {"a": 14.438, "b": 7.378, "c": 10.878, "beta": 126.67}, "sites": [["Ni", "4e", 0, 0.0315, 0.25], ["H", "8f", 0.0598, 0.3802, 0.3343], ["H", "8f", 0.0619, 0.3178, 0.8333], ["H", "8f", 0.175, 0.4315, 0.0659], ["H", "8f", 0.1812, 0.2293, 0.23], ["H", "8f", 0.2315, 0.4871, 0.9845], ["Se", "8f", 0.1346, 0.1327, 0.6087], ["O", "4e", 0, 0.3033, 0.25], ["O", "4e", 0, 0.7587, 0.25], ["O", "8f", 0.1102, 0.0421, 0.1855], ["O", "8f", 0.1408, 0.0302, 0.4762], ["O", "8f", 0.1565, 0.4689, 0.9671], ["O", "8f", 0.2138, 0.3548, 0.2433]], "relaxed_in": "r²SCAN+U+rVV10 (U = 2.4 eV on Ni)", "starting_structure": "a calculated one from the Materials Project"}, "values": {"is_altermagnet": false, "largest_spin_moment_within_a_sphere_μB": 1.72}, "ground_state": {"method": "r²SCAN+U+rVV10", "program": "dft", "energy_above_hull_meV_per_atom": 2, "magnetic_order": "antiferromagnetic"}, "notes_on_the_results": {"notes": ["In the calculated order, spins are opposed in all of the Ni–Ni pairs at 5.46 Å and in all at 6.72 Å. The real crystal's pattern can be another.", "It isn't an altermagnet, since an inversion takes one spin's atoms to the other's, which makes the two spins' bands the same at every k-point. None of the orders that were searched is one."]}}